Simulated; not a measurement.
{"material": "amorphous SiO₂/largely crystalline HfO₂ with an oxide layer of Sn, at 3.6×10¹⁴ cations/cm²", "family": "thinner and thicker dipole layers between amorphous silica and largely crystalline hafnia", "design": {"dopant": "Sn", "codopant": null, "share": 50, "cations": 4}, "added_cations_1e14_per_cm2": {"Sn": 3.63}, "method": "Learned potentials made this structure. NEP89 quenched the two films, and PET-MAD relaxed them, and then, with every mass set to 25 u, melted the middle of the stack at 5000 K, held it at 3200 K for 4.5 ps, cooled it to 1400 K in 9 ps and then to 100 K, and relaxed it. r²SCAN at 500 eV (PAW, Γ point, dipole correction) then relaxed it for up to 12 steps, towards 0.12 eV/Å. Atoms tagged 0 stayed where the potentials put them, and those tagged 2 moved as one body. The undoped stacks' and crystalline oxides' values were calculated beforehand in the DFT code, with the same PAW files. A threshold shift is the vacuum step of a blank, which is the same stack with a layer of HfO₂, less this stack's. The blank's layer has as many cations as this one. What HSE06 adds to the blank is taken from a blank with eight. No cell was tested for whether bonds still join the silica to the hafnia.", "check_against_measurements": "At this dose the method failed its check. With La, Al and Y, mean shifts from the blank were 0.165 V off, where predicting no shift gives 0.166, though the three came out in the measured order. From the stack with no layer, which wasn't the check's zero, they were 0.05 V off. The measured values were interpolated or scaled from other doses, and the other elements and quantities are unchecked at this one. No measured shift was compared for Sn.", "limits": "There is no silicon channel, gate metal or fixed charge, and the layer was put at the interface by hand. The potentials have no explicit long-range electrostatics. PET-MAD's energies favour large dipoles more than r²SCAN's do, so it probably exaggerates differences between layers. The slab's free faces can set its gap. The melt's height is fixed by an assumed volume for each oxide, which the added thickness mostly repeats.", "note": "This is one small glass. Its step scatters from glass to glass by 0.6 to 1.2 V, depending on the layer, so only the mean of many is a prediction. A state's shares are as the DFT code divides it among the atoms, and another division would give other shares.", "zero_of_the_shifts": "The blank only adds HfO₂ to HfO₂, which should shift nothing, yet its vacuum step lies 0.21 ± 0.05 V from that of the stack with no layer, for an unknown cause. So the zero of these shifts is unsure by about that much, and those from the blank were mostly more negative than the measured ones. This layer's mean shift is negative from the blank and positive from the stack with no layer, so the calculation doesn't show which way it moves a threshold.", "threshold_shift_of_all_cells_V": {"mean": -0.082, "standard_error": 0.066, "cells": 118, "mean_from_the_stack_with_no_layer": 0.111}, "r2SCAN": {"vacuum_step_hafnia_less_silica_eV": -1.394, "slab_gap_eV": 2.607, "highest_filled_state_shares": {"O": 0.95, "Si": 0.0, "Hf": 0.03, "Sn": 0.01}, "lowest_empty_state_shares": {"O": 0.55, "Si": 0.04, "Hf": 0.04, "Sn": 0.37}, "threshold_shift_V": 0.474, "largest_force_left_eV_per_angstrom": 0.094, "dopants": {"Sn": {"effective_coordination_number": 4.92, "oxygen_bond_angstrom": 2.03, "share_of_its_oxygens_on_Si": 0.21, "share_of_its_oxygens_on_Hf": 0.79}}, "Si_O_Si_bridges": 45, "oxygens_on_one_Si": 6, "O_O_bonds": 0}, "structure_from_the_learned_potentials": {"cell_angstrom": [10.5, 10.5, 28.0], "elements": "O Si O Si O O O O O O Si O Si O O O O Si O Si O O O Si O O Si O O O O Si Si Si O O Si O Si O O O O O O O Si Si Si O Si O Si Si O Si O O O O Si O Si Si O O O O O O Si O O Hf O O Hf Hf Hf Hf O Hf O O Hf O Hf Hf Hf Hf O Hf O O O Hf O O Hf Hf O O O O O O O O O O O Hf Hf O O O O O Hf O Hf Hf O Hf Hf O O O Hf O O O O O O O Hf O O O O O O O O O O O O O Sn Sn O Sn O Sn", "tags": "011100111010010010100100011001100000111000110001110100000111101111111011211212222112122221111221122112222122121211212221211211122221121111121211111111111111", "positions_angstrom": [[3.092, 1.121, 7.595], [1.191, 10.336, 12.54], [5.431, 5.835, 9.686], [5.618, 8.65, 10.64], [2.183, 6.984, 5.804], [3.866, 6.94, 7.844], [1.68, 2.228, 9.59], [9.639, 8.749, 9.22], [3.612, 1.07, 10.837], [9.058, 6.115, 8.513], [3.1, 10.014, 10.618], [5.565, 9.463, 7.437], [1.804, 0.98, 8.56], [0.144, 6.892, 10.651], [3.583, 2.873, 5.781], [0.832, 9.074, 6.442], [9.485, 0.987, 9.613], [8.568, 6.41, 7.003], [1.973, 10.116, 9.441], [7.041, 9.083, 7.998], [3.903, 4.361, 8.078], [0.019, 7.512, 13.327], [1.005, 6.893, 8.115], [4.42, 4.039, 6.564], [9.868, 6.897, 6.113], [5.833, 7.407, 11.677], [6.936, 0.626, 11.296], [9.535, 0.22, 5.434], [8.294, 2.97, 8.063], [1.389, 1.419, 12.168], [4.155, 8.91, 10.076], [8.001, 0.454, 5.967], [0.483, 0.132, 6.169], [3.167, 1.306, 5.99], [6.786, 10.088, 5.229], [8.024, 4.979, 6.38], [2.996, 5.169, 11.729], [7.125, 5.012, 11.632], [8.465, 4.158, 12.027], [7.524, 7.674, 7.244], [7.779, 2.079, 5.788], [0.487, 0.898, 7.616], [6.768, 8.706, 9.532], [8.377, 7.485, 11.969], [7.997, 10.326, 7.496], [5.934, 3.531, 6.77], [3.774, 6.914, 6.2], [8.381, 2.199, 9.509], [2.351, 2.136, 11.079], [2.537, 9.529, 12.049], [7.532, 3.424, 6.712], [4.582, 5.182, 12.131], [3.947, 5.738, 8.951], [5.308, 9.598, 5.84], [4.627, 8.132, 5.488], [0.841, 7.464, 6.592], [4.285, 0.281, 5.422], [6.933, 1.448, 9.884], [5.873, 9.868, 11.724], [0.095, 9.796, 11.475], [9.537, 10.007, 10.302], [4.343, 5.45, 5.736], [10.213, 7.161, 9.146], [5.791, 5.765, 11.275], [8.735, 3.22, 10.71], [2.174, 5.985, 12.788], [2.669, 3.586, 11.625], [2.899, 5.762, 10.18], [6.907, 1.542, 12.543], [1.712, 0.873, 5.357], [9.851, 6.786, 12.074], [8.173, 10.067, 11.189], [3.74, 3.07, 20.764], [6.484, 8.18, 16.84], [2.513, 1.359, 19.122], [8.94, 8.317, 22.719], [3.991, 3.154, 18.679], [10.237, 3.066, 22.347], [2.326, 8.318, 21.246], [4.989, 3.066, 22.348], [6.461, 10.066, 20.957], [9.823, 9.79, 15.309], [10.228, 5.034, 18.345], [8.99, 6.565, 20.761], [9.142, 9.784, 18.55], [8.94, 1.319, 22.719], [10.237, 6.565, 22.347], [10.238, 10.065, 22.348], [7.574, 1.316, 21.243], [1.692, 1.293, 17.357], [6.419, 8.088, 14.83], [1.395, 4.594, 17.262], [8.306, 9.339, 16.792], [8.989, 10.065, 20.762], [3.691, 8.319, 22.722], [9.107, 3.242, 18.622], [5.152, 8.185, 18.582], [3.691, 4.823, 22.723], [2.325, 4.819, 21.247], [3.918, 6.554, 18.622], [2.676, 8.006, 15.439], [0.882, 4.816, 22.769], [3.691, 1.319, 22.721], [8.941, 4.818, 22.72], [1.212, 6.568, 20.958], [0.132, 7.974, 15.91], [8.991, 3.066, 20.76], [6.134, 8.315, 22.767], [5.34, 3.263, 17.134], [6.462, 3.066, 20.958], [2.243, 6.458, 17.483], [4.988, 10.065, 22.348], [8.024, 1.688, 14.24], [5.088, 4.887, 19.041], [6.133, 1.316, 22.77], [7.841, 3.343, 17.119], [1.212, 3.066, 20.96], [1.212, 10.068, 20.959], [7.575, 4.816, 21.243], [10.395, 8.145, 18.633], [2.324, 1.318, 21.247], [9.076, 6.649, 18.665], [2.691, 8.411, 19.095], [7.574, 8.317, 21.244], [1.667, 8.42, 17.15], [2.546, 4.641, 19.122], [8.124, 1.255, 18.803], [3.74, 10.068, 20.763], [4.988, 6.566, 22.347], [6.461, 6.566, 20.956], [3.741, 6.569, 20.763], [7.82, 4.867, 19.179], [7.818, 8.33, 19.135], [0.883, 8.317, 22.771], [0.292, 10.28, 17.31], [0.268, 2.664, 17.746], [4.232, 9.987, 18.661], [0.869, 10.135, 14.07], [1.066, 5.123, 15.441], [0.883, 1.316, 22.771], [9.68, 5.195, 12.2], [6.133, 4.815, 22.769], [5.122, 1.399, 18.894], [8.352, 10.027, 13.916], [5.219, 6.377, 16.912], [8.386, 3.464, 13.453], [7.79, 6.505, 17.115], [2.931, 10.161, 17.11], [6.53, 1.524, 15.389], [5.826, 10.108, 17.282], [6.501, 1.55, 17.323], [6.481, 4.903, 17.487], [9.552, 1.252, 15.441], [1.455, 6.809, 14.489], [2.72, 3.002, 16.984], [7.279, 8.56, 13.17]]}, "structure_after_r2SCAN": {"cell_angstrom": [10.5, 10.5, 28.0], "elements": "O Si O Si O O O O O O Si O Si O O O O Si O Si O O O Si O O Si O O O O Si Si Si O O Si O Si O O O O O O O Si Si Si O Si O Si Si O Si O O O O Si O Si Si O O O O O O Si O O Hf O O Hf Hf Hf Hf O Hf O O Hf O Hf Hf Hf Hf O Hf O O O Hf O O Hf Hf O O O O O O O O O O O Hf Hf O O O O O Hf O Hf Hf O Hf Hf O O O Hf O O O O O O O Hf O O O O O O O O O O O O O Sn Sn O Sn O Sn", "tags": "011100111010010010100100011001100000111000110001110100000111101111111011211212222112122221111221122112222122121211212221211211122221121111121211111111111111", "positions_angstrom": [[3.092, 1.121, 7.595], [1.286, 10.246, 12.515], [5.443, 5.834, 9.664], [5.662, 8.609, 10.636], [2.183, 6.984, 5.804], [3.866, 6.94, 7.844], [1.678, 2.189, 9.626], [9.675, 8.729, 9.212], [3.66, 1.011, 10.783], [9.058, 6.115, 8.513], [3.144, 9.961, 10.543], [5.565, 9.463, 7.437], [1.804, 0.98, 8.56], [0.177, 6.861, 10.642], [3.583, 2.873, 5.781], [0.832, 9.074, 6.442], [9.502, 0.952, 9.6], [8.568, 6.41, 7.003], [2.002, 10.082, 9.388], [7.041, 9.083, 7.998], [3.903, 4.361, 8.078], [0.057, 7.421, 13.333], [1.005, 6.893, 8.115], [4.42, 4.039, 6.564], [9.868, 6.897, 6.113], [5.882, 7.362, 11.667], [6.989, 0.571, 11.298], [9.535, 0.22, 5.434], [8.294, 2.97, 8.063], [1.495, 1.339, 12.202], [4.222, 8.873, 10.025], [8.001, 0.454, 5.967], [0.483, 0.132, 6.169], [3.167, 1.306, 5.99], [6.786, 10.088, 5.229], [8.024, 4.979, 6.38], [3.046, 5.104, 11.72], [7.166, 4.96, 11.591], [8.5, 4.109, 12.014], [7.524, 7.674, 7.244], [7.779, 2.079, 5.788], [0.487, 0.898, 7.616], [6.809, 8.691, 9.53], [8.425, 7.418, 11.962], [7.997, 10.326, 7.496], [5.934, 3.531, 6.77], [3.774, 6.914, 6.2], [8.395, 2.163, 9.498], [2.41, 2.075, 11.086], [2.598, 9.438, 11.964], [7.532, 3.424, 6.712], [4.632, 5.134, 12.098], [3.947, 5.738, 8.951], [5.308, 9.598, 5.84], [4.627, 8.132, 5.488], [0.841, 7.464, 6.592], [4.285, 0.281, 5.422], [6.957, 1.4, 9.89], [5.924, 9.814, 11.736], [0.14, 9.778, 11.469], [9.582, 9.976, 10.294], [4.343, 5.45, 5.736], [10.223, 7.142, 9.146], [5.834, 5.725, 11.244], [8.768, 3.159, 10.71], [2.217, 5.895, 12.79], [2.746, 3.519, 11.624], [2.914, 5.723, 10.186], [7.004, 1.461, 12.562], [1.712, 0.873, 5.357], [9.892, 6.719, 12.062], [8.219, 10.01, 11.179], [3.946, 2.916, 20.716], [6.666, 8.041, 16.829], [2.71, 1.196, 19.054], [9.146, 8.163, 22.67], [4.183, 2.999, 18.632], [10.443, 2.912, 22.298], [2.532, 8.164, 21.197], [5.195, 2.912, 22.3], [6.667, 9.912, 20.908], [9.954, 9.655, 15.258], [10.413, 4.881, 18.296], [9.196, 6.411, 20.712], [9.342, 9.638, 18.508], [9.146, 1.165, 22.67], [10.443, 6.411, 22.298], [10.444, 9.911, 22.299], [7.78, 1.162, 21.194], [1.901, 1.147, 17.272], [6.558, 7.989, 14.816], [1.583, 4.446, 17.231], [8.478, 9.213, 16.763], [9.195, 9.911, 20.713], [3.897, 8.165, 22.673], [9.306, 3.096, 18.569], [5.335, 8.039, 18.546], [3.897, 4.669, 22.674], [2.531, 4.665, 21.198], [4.116, 6.398, 18.578], [2.784, 7.856, 15.384], [1.087, 4.662, 22.72], [3.897, 1.165, 22.673], [9.147, 4.664, 22.671], [1.418, 6.414, 20.909], [0.261, 7.832, 15.904], [9.197, 2.912, 20.712], [6.34, 8.161, 22.718], [5.553, 3.1, 17.098], [6.668, 2.912, 20.909], [2.436, 6.308, 17.448], [5.194, 9.911, 22.299], [8.188, 1.608, 14.215], [5.288, 4.729, 18.987], [6.339, 1.162, 22.721], [8.061, 3.197, 17.046], [1.418, 2.912, 20.911], [1.418, 9.914, 20.91], [7.781, 4.662, 21.195], [10.59, 7.999, 18.591], [2.53, 1.164, 21.198], [9.275, 6.504, 18.616], [2.885, 8.266, 19.047], [7.78, 8.163, 21.195], [1.845, 8.278, 17.116], [2.748, 4.493, 19.075], [8.311, 1.108, 18.766], [3.946, 9.914, 20.714], [5.194, 6.412, 22.298], [6.667, 6.412, 20.908], [3.946, 6.415, 20.714], [8.009, 4.715, 19.125], [8.015, 8.176, 19.079], [1.089, 8.163, 22.722], [0.471, 10.148, 17.264], [0.49, 2.506, 17.758], [4.406, 9.846, 18.619], [1.024, 9.98, 14.046], [1.154, 4.992, 15.437], [1.089, 1.162, 22.722], [9.733, 5.128, 12.165], [6.339, 4.661, 22.72], [5.322, 1.25, 18.864], [8.484, 9.929, 13.87], [5.42, 6.224, 16.88], [8.422, 3.428, 13.452], [7.984, 6.356, 17.067], [3.119, 10.008, 17.058], [6.72, 1.341, 15.373], [5.997, 9.966, 17.251], [6.699, 1.392, 17.301], [6.688, 4.747, 17.432], [9.736, 1.125, 15.374], [1.494, 6.688, 14.485], [2.924, 2.863, 16.932], [7.337, 8.51, 13.137]]}, "run_times": ["melt and quench of 2 cells with the learned potential PET-MAD, 64 runs (156 atoms): 2,024 to 5,084 s each on 4 vCPUs (AMD EPYC, Intel Xeon).", "r²SCAN relaxation, 128 runs (156 atoms): 91 to 918 s each on 16 vCPUs (AMD EPYC, Intel Xeon).", "HSE06 single point, 4 runs (156 atoms): 401 to 711 s each on 16 vCPUs (AMD EPYC, Intel Xeon)."]}